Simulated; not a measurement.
{"formula": "ZnSiP2", "space_group": "I-42d", "property": "relaxed structure and ground state", "method": {"name": "PBE0", "program": "dft", "in_general": "The crystal is relaxed with density functional theory in a plane-wave PAW code, using PBE0, a hybrid functional with a quarter of exact exchange, with spin. DFT starts from a learned potential's guess (PET-MAD or PET-OMat) where that lies near the starting structure, and from the starting structure too where the guess goes far. A few collinear magnetic orders are tried wherever a moment survives, and the relaxation keeps the starting symmetry unless such an order lowers it. All this is at 0 K, for perfectly ordered crystals, without zero-point energy, spin–orbit coupling, a Hubbard U or long-range dispersion forces. Here r²SCAN relaxes each crystal first and searches its magnetic orders. PBE0 then relaxes it again on a coarser k-mesh, and its energy is corrected to the usual mesh by the change that r²SCAN shows between the two. In HSE06, where we tested it, that leaves an error of about 2 meV per atom in an insulator, and up to 20 in a metal. Where both functionals give a crystal no moments and a gap of over 0.15 eV, and r²SCAN shows that the coarser mesh displaces its structure, that is corrected in the same way."}, "structure": {"cell": {"a": 5.399, "c": 10.456}, "sites": [["Zn", "4a", 0, 0, 0], ["Si", "4b", 0, 0, 0.5], ["P", "8d", 0.2698, 0.25, 0.125]], "relaxed_in": "PBE0", "starting_structure": "a calculated one from the Open Quantum Materials Database", "before_relaxation": {"space_group": "I-42d", "cell": {"a": 5.412, "c": 10.493}, "sites": [["Zn", "4a", 0, 0, 0], ["Si", "4b", 0, 0, 0.5], ["P", "8d", 0.2675, 0.25, 0.125]]}}, "values": {"volume_Å3_per_atom": 19.05, "density_g_per_cm3": 3.39, "formation_energy_eV_per_atom": -0.397, "band_gap_eV": 2.67, "least_direct_gap_eV": 2.67, "magnetic_order": "none"}, "notes_on_the_results": {"notes": ["Relaxed ZnSiP₂: space group I-42d, 8 atoms in the primitive cell, 19.05 Å³ per atom, 3.39 g/cm³", "Neighbours: Zn has 4 P at 2.38 Å [ZnP₄ tetrahedron]. Si has 4 P at 2.25 Å [SiP₄ tetrahedron]. P has 2 Si at 2.25 Å and 2 Zn at 2.38 Å. The shortest Zn–Zn distance is 3.76 Å, Zn–Si 3.76 Å and Si–Si 3.76 Å.", "Formation energy: −0.397 eV per atom, from hcp Zn (space group P6_3/mmc), Si (space group Fd-3m) and black P (space group Cmce; measured enthalpies start from red P or else from white P, which lies higher).", "Magnetism: no moments.", "r²SCAN had relaxed the crystal to 18.92 Å³ per atom.", "Band gap (PBE0): 2.67 eV, direct, at Γ. On this structure r²SCAN's gap is 1.57 eV, and direct."]}, "run_times": {"this_calculation": ["r²SCAN single point, 4 runs (8 atoms): from 3 s (32 k-points) to 6 s (75 k-points, spin-polarised) on 4 vCPUs (AMD EPYC), summing to 19 s.", "r²SCAN relaxation (8 atoms, 75 k-points, 4 steps): 7 s on 4 vCPUs (AMD EPYC).", "PBE0 relaxation (8 atoms, 32 k-points, 5 steps): 17 s on 16 vCPUs (AMD EPYC).", "r²SCAN single point with band energies, 2 runs (8 atoms, 75 k-points): 5 s (bands at 11 k-points) and 7 s (bands at 61 k-points) on 4 vCPUs (AMD EPYC).", "PBE0 single point with band energies (8 atoms, 75 k-points, bands at 2 k-points): 12 s on 16 vCPUs (AMD EPYC).", "Together these used 10 vCPU-minutes."]}}